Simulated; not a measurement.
{"material": "Cmcm CsCuO(110) on I-42d AgAlTe₂(101)", "family": "junctions of semiconductors and insulators", "design": {"substrate": "AgAlTe2", "film": "CsCuO", "fit": 1}, "method": "One abrupt interface between two stoichiometric slabs in vacuum, at 0 K, with the film strained to the substrate. Indices are on the axes of each space group's standard setting. Each crystal was relaxed beforehand in r²SCAN+rVV10 in VASP. The learned potential PET-MAD ranked its faces and endings, and with D3 chose the arrangement, and but for magnetic metals and some other magnets set the film's thinning and inner displacements and each slab's far face, which DFT holds as they are. r²SCAN+rVV10 in our DFT code (PAW, 480 eV, dipole correction) relaxed up to 6 Å on each side of the interface, and the same atoms of each slab alone, for up to three pairs of endings. The values are those of the pair with the highest work of separation less the cost of its two cuts, which is the potential's less what the bare slabs gain in DFT. Band edges are those of the unstrained bulk crystals in HSE06, plus any spin–orbit shift from r²SCAN in VASP, lined up by the atoms' potentials in each slab's middle, and followed to the interface along any field there.", "check_against_measurements": {"summary": "The valence offsets were compared with published measurements on 103 pairs, whatever face was measured, and the conduction offsets on 40, many of them derived from measured gaps. They were 0.91 and 0.93 eV off (root mean square). Half of the valence offsets were within 0.38 eV, but 19 missed by over 1 eV, and the worst by 3.9 eV. Sorted afterwards, those with a face that is said to be made neutral by a partly filled plane, or with a warning of a field, did no better than predicting no change, and those with a gap of over 6 eV were about 1.2 eV off. The work and the dipole are unchecked. About a fifth of the library was added after this comparison: most of its magnets, ordered alloys and semimetals, every crystal of over 24 atoms, and those with Pr, Nd or a noble gas.", "properties": {"valence offset": {"bar": "missed, with a mean error in a change of 0.92 eV, against a bar of 0.35 and 1.76 for predicting no change", "least_change_taken_as_resolved": "0.95 eV"}, "conduction offset": {"bar": "missed, with a mean error in a change of 0.70 eV, against a bar of 0.35 and 1.42 for predicting no change", "least_change_taken_as_resolved": "0.95 eV"}}}, "known_limit": "Our DFT code often warns that a k-mesh, which is shifted off Γ, lacks the crystal's symmetry. For 107 bulk crystals with that warning, the HSE06 gaps were within 0.1 eV of VASP's. Its effect on the slabs is untested.", "warnings": ["Nothing tests how far the two crystals would react in time, or whether this interface could be grown. Other faces, endings or oxygen contents can give very different values."], "caution": "Some of these results are doubtful; see the notes after them.", "substrate": {"formula": "AgAlTe2", "space_group": "I-42d", "lattice_lengths_A": [6.338, 6.338, 12.03], "face": "(101)", "cells_in_the_ending": 1, "outer_planes_before_relaxing": "Ag, Te at 0.7 Å, Ag at 1.4 Å, Te at 2.2 Å", "on_the_relaxed_bare_face": "each element's outermost atom lies at a depth of 0.0 Å for Te, 0.7 Å for Ag and 2.3 Å for Al", "hse06_gap_eV": 1.96, "r2scan_rvv10_gap_without_spin_orbit_coupling_eV": 1.71, "spin_orbit_coupling_included": true, "bare_ionisation_energy_eV": 5.44, "bare_electron_affinity_eV": 3.48}, "film": {"formula": "CsCuO", "space_group": "Cmcm", "lattice_lengths_A": [6.007, 10.218, 4.916], "face": "(110)", "cells_in_the_ending": 1, "outer_planes_before_relaxing": "Cs, O at 1.0 Å, Cu₂ at 1.7 Å, O at 2.3 Å", "on_the_relaxed_bare_face": "each element's outermost atom lies at a depth of 0.0 Å for Cs, 1.0 Å for O and 1.6 Å for Cu", "note": "The lattice lengths are the unstrained crystal's, and the bare levels the strained film's.", "hse06_gap_eV": 2.19, "r2scan_rvv10_gap_without_spin_orbit_coupling_eV": 1.18, "spin_orbit_coupling_included": true, "bare_ionisation_energy_eV": 2.39, "bare_electron_affinity_eV": 0.21}, "fit": "3 cells of CsCuO(110) on 2 of AgAlTe₂(101), with [1-1-2] along [11-1], in 86.2 Å² and 154 atoms; the film is strained by +2.2% and −3.5% in the plane and +1.5% along its normal", "values": {"valence_offset_eV": 1.32, "conduction_offset_eV": 1.55, "work_of_separation_J_per_m2": 0.38, "shortest_distance_across_A": 2.19, "interface_dipole_eV": -1.72, "alignment": "staggered (type II), with the lower conduction edge in AgAlTe₂ and the higher valence edge in CsCuO"}, "standard_errors": {"valence_offset_eV": 0.2, "conduction_offset_eV": 0.2, "interface_dipole_eV": 0.2}, "definitions": {"valence_offset_eV": "The film's valence edge less the substrate's.", "conduction_offset_eV": "The film's conduction edge less the substrate's.", "work_of_separation_J_per_m2": "The energy to part the interface into two relaxed slabs, with the film still strained.", "shortest_distance_across_A": "The shortest distance between an atom of the substrate and one of the film.", "interface_dipole_eV": "How far joining raises the film's levels against the substrate's, from where a common vacuum level puts them.", "standard_errors": "Rough allowances for tied endings, a field in a slab, charge in r²SCAN's bands or a semimetal's gap on the k-mesh. They aren't statistical, and leave out the method's own error."}, "search": ["the learned potential PET-MAD, with D3's dispersion, relaxed 32 placings of 2 pairs of endings, and has a work of separation of 0.42 J/m² for this one", "AgAlTe₂ ends, before relaxing and in one cell of its face, in Ag, Te at 0.7 Å, Ag at 1.4 Å, Te at 2.2 Å", "CsCuO ends, before relaxing and in one cell of its face, in Cs, O at 1.0 Å, Cu₂ at 1.7 Å, O at 2.3 Å"], "other_endings": ["in the same DFT with AgAlTe₂ ending in Te, Al at 0.6 Å, Te at 1.3 Å, Al at 2.0 Å, which ranks 0.12 J/m² behind: valence offset +0.85 eV, conduction offset +1.07 eV, dipole −2.31 eV and work of separation 0.26 J/m², with a bare ionisation energy of 5.55 eV for AgAlTe₂ and Cs–Te nearest across (its joined cell's furthest atom, of Al, moved 1.58 Å; less sure, for a field in a slab, next to no gap in the joined cell and a rearranged joined cell)"], "bonding": "shortest distance across 2.19 Å (O–Ag, the film's atom first); contacts within 1.17 times their covalent radii and 0.7 Å of both atoms' shortest: O–Ag 1.2 per nm² at 2.19 Å, Cs–Te 5.8 per nm² at 3.58–4.11 Å, Cs–Ag 3.5 per nm² at 3.63–3.81 Å", "structure": {"cell_A": [[-3.169, 6.799, 0.0], [-9.507, -6.799, 0.0], [0.0, 0.0, 60.48]], "symbols": "Te Al Te Al Te Ag Te Ag Te Al Te Al Te Ag Te Ag Te Al Te Al Te Ag Te Ag Te Al Te Al Te Ag Te Ag Te Al Te Al Te Ag Te Ag Te Al Te Al Te Ag Te Ag Te Al Te Al Te Ag Te Ag Te Al Te Al Te Ag Te Ag Cs O Cu Cu O Cs Cs O Cu Cu O Cs Cs O Cu Cu O Cs Cs O Cu Cu O Cs Cs O Cu Cu O Cs Cs O Cu Cu O Cs Cs O Cu Cu O Cs Cs O Cu Cu O Cs Cs O Cu Cu O Cs Cs O Cu Cu O Cs Cs O Cu Cu O Cs Cs O Cu Cu O Cs Cs O Cu Cu O Cs Cs O Cu Cu O Cs Cs O Cu Cu O Cs", "substrate_atoms": 64, "positions_from_the_learned_potential_A": [[-4.68, 1.18, 6.58], [-3.58, 3.09, 7.83], [-7.87, -1.42, 7.54], [-9.5, -6.29, 8.45], [-1.45, 2.64, 9.18], [-9.36, -1.94, 9.83], [-4.9, -0.02, 10.6], [-3.19, 2.06, 11.28], [-7.92, -2.6, 12.12], [-3.17, 6.21, 12.71], [-1.46, 1.48, 13.41], [-9.51, -3.25, 14.11], [-11.09, -1.24, 14.7], [-3.17, 0.89, 15.52], [-4.88, 2.96, 16.22], [-3.17, 5.03, 16.92], [-1.58, 0.36, 17.73], [-9.51, -4.43, 18.32], [-10.96, -2.36, 19.02], [-9.51, -0.29, 19.72], [-4.75, 1.72, 20.31], [-3.17, 3.84, 21.12], [-8.05, -0.89, 21.82], [-9.51, -5.61, 22.52], [-1.6, 3.34, 23.39], [-9.5, -1.46, 23.91], [-4.45, 0.65, 24.53], [-3.11, 2.71, 25.46], [-7.75, -1.98, 25.85], [-6.83, 0.7, 25.75], [-2.17, 1.99, 27.8], [-9.81, -3.36, 26.7], [-11.02, 1.18, 6.58], [-6.75, -3.71, 7.83], [-4.7, 5.38, 7.54], [-6.33, 0.51, 8.45], [-7.79, 2.64, 9.18], [-3.02, -1.94, 9.83], [-11.24, -0.02, 10.6], [-9.53, 2.06, 11.28], [-4.75, 4.2, 12.12], [-6.34, -0.59, 12.71], [-7.79, 1.48, 13.41], [-6.34, 3.55, 14.11], [-4.75, -1.24, 14.7], [-9.51, 0.89, 15.52], [-8.05, -3.84, 16.22], [-6.34, -1.77, 16.92], [-7.92, 0.36, 17.73], [-6.34, 2.37, 18.32], [-4.62, -2.36, 19.02], [-3.17, -0.29, 19.72], [-7.92, -5.08, 20.31], [-6.34, -2.95, 21.12], [-1.71, -0.89, 21.82], [-6.34, 1.18, 22.52], [-7.89, 3.34, 23.28], [-3.13, -1.51, 23.92], [-10.92, 0.65, 24.64], [-6.23, -4.09, 25.3], [-4.8, 4.69, 26.0], [-0.51, 0.49, 26.16], [-8.28, 2.08, 27.51], [-6.26, 3.84, 28.18], [-3.85, 2.94, 53.9], [-10.85, -2.18, 52.91], [-7.18, 2.99, 52.25], [-2.95, -1.53, 52.27], [-5.6, 3.65, 51.61], [-3.11, 5.28, 50.57], [-6.5, 4.13, 48.7], [-3.95, 5.73, 47.73], [-4.54, 1.86, 47.0], [-3.48, 4.13, 47.01], [-3.01, 2.52, 46.28], [-2.58, -0.41, 45.32], [-3.93, 3.03, 43.44], [-10.89, -2.17, 42.48], [-7.25, 3.02, 41.75], [-3.03, -1.51, 41.75], [-5.73, 3.69, 41.03], [-3.19, 5.28, 40.07], [-6.65, 4.19, 38.19], [-4.1, 5.8, 37.22], [-4.68, 1.92, 36.5], [-3.63, 4.19, 36.5], [-3.16, 2.58, 35.77], [-10.12, -2.62, 34.81], [-4.1, 3.01, 32.82], [-11.09, -2.08, 31.98], [-7.24, 3.04, 31.06], [-3.06, -1.51, 31.07], [-5.69, 3.71, 30.34], [-3.03, 5.58, 29.45], [-11.25, 0.68, 53.9], [-8.74, 2.35, 52.91], [-1.9, 0.73, 52.25], [-10.35, -3.8, 52.27], [-9.83, -5.42, 51.61], [-7.34, -3.78, 50.57], [-1.22, 1.86, 48.7], [-8.18, -3.33, 47.73], [-11.93, -0.41, 47.0], [-7.71, -4.94, 47.01], [-10.41, 0.26, 46.28], [-9.98, -2.68, 45.32], [-11.33, 0.76, 43.44], [-8.78, 2.36, 42.48], [-1.97, 0.76, 41.75], [-10.42, -3.77, 41.75], [-9.95, -5.38, 41.03], [-7.41, -3.78, 40.07], [-1.36, 1.92, 38.19], [-8.32, -3.27, 37.22], [-12.08, -0.34, 36.5], [-7.85, -4.88, 36.5], [-10.55, 0.32, 35.77], [-8.01, 1.91, 34.81], [-11.37, 0.77, 32.97], [-8.76, 2.45, 31.85], [-2.06, 0.75, 31.35], [-10.57, -3.72, 31.4], [-10.0, -5.34, 30.83], [-7.71, -3.7, 29.71], [-5.96, -1.59, 53.9], [-3.46, 0.08, 52.91], [-9.29, -1.54, 52.25], [-8.23, 0.73, 52.27], [-7.72, -0.89, 51.61], [-5.22, 0.75, 50.57], [-8.61, -0.4, 48.7], [-6.06, 1.2, 47.73], [-6.65, -2.67, 47.0], [-5.6, -0.4, 47.01], [-5.13, -2.01, 46.28], [-7.87, 1.85, 45.32], [-6.05, -1.51, 43.44], [-3.5, 0.1, 42.48], [-9.36, -1.51, 41.75], [-8.31, 0.76, 41.75], [-7.84, -0.85, 41.03], [-5.3, 0.75, 40.07], [-8.76, -0.34, 38.19], [-6.21, 1.26, 37.22], [-6.8, -2.61, 36.5], [-5.74, -0.34, 36.5], [-5.27, -1.95, 35.77], [-2.73, -0.35, 34.81], [-6.04, -1.54, 32.89], [-3.63, 0.02, 31.86], [-9.49, -1.46, 31.37], [-8.33, 0.79, 31.27], [-7.91, -0.88, 30.73], [-5.44, 0.3, 29.3]], "relaxed_positions_A": [[-4.68, 1.18, 6.58], [-3.58, 3.09, 7.83], [-7.87, -1.42, 7.54], [-9.5, -6.29, 8.45], [-1.45, 2.64, 9.18], [-9.36, -1.94, 9.83], [-4.9, -0.02, 10.6], [-3.19, 2.06, 11.28], [-7.92, -2.6, 12.12], [-3.17, 6.21, 12.71], [-1.46, 1.48, 13.41], [-9.51, -3.25, 14.11], [-11.09, -1.24, 14.7], [-3.17, 0.89, 15.52], [-4.88, 2.96, 16.22], [-3.17, 5.03, 16.92], [-1.58, 0.36, 17.73], [-9.51, -4.43, 18.32], [-10.96, -2.36, 19.02], [-9.51, -0.29, 19.72], [-4.75, 1.72, 20.31], [-3.17, 3.84, 21.12], [-8.05, -0.89, 21.82], [-9.51, -5.61, 22.52], [-1.62, 3.33, 23.39], [-9.53, -1.47, 23.91], [-4.47, 0.66, 24.51], [-3.11, 2.69, 25.51], [-7.78, -2.01, 25.82], [-6.75, 0.62, 25.89], [-2.18, 1.94, 27.83], [-9.74, -3.44, 26.84], [-11.02, 1.18, 6.58], [-6.75, -3.71, 7.83], [-4.7, 5.38, 7.54], [-6.33, 0.51, 8.45], [-7.79, 2.64, 9.18], [-3.02, -1.94, 9.83], [-11.24, -0.02, 10.6], [-9.53, 2.06, 11.28], [-4.75, 4.2, 12.12], [-6.34, -0.59, 12.71], [-7.79, 1.48, 13.41], [-6.34, 3.55, 14.11], [-4.75, -1.24, 14.7], [-9.51, 0.89, 15.52], [-8.05, -3.84, 16.22], [-6.34, -1.77, 16.92], [-7.92, 0.36, 17.73], [-6.34, 2.37, 18.32], [-4.62, -2.36, 19.02], [-3.17, -0.29, 19.72], [-7.92, -5.08, 20.31], [-6.34, -2.95, 21.12], [-1.71, -0.89, 21.82], [-6.34, 1.18, 22.52], [-7.89, 3.34, 23.27], [-3.13, -1.52, 23.95], [-10.93, 0.65, 24.64], [-6.21, -4.11, 25.32], [-4.81, 4.68, 26.02], [-0.5, 0.46, 26.2], [-8.27, 2.08, 27.52], [-6.26, 3.83, 28.26], [-3.81, 2.94, 53.88], [-10.81, -2.19, 52.88], [-7.13, 2.99, 52.23], [-2.91, -1.53, 52.24], [-5.56, 3.65, 51.59], [-3.07, 5.28, 50.55], [-6.46, 4.13, 48.68], [-3.91, 5.73, 47.71], [-4.5, 1.86, 46.98], [-3.44, 4.13, 46.98], [-2.97, 2.52, 46.26], [-2.54, -0.42, 45.3], [-3.89, 3.02, 43.42], [-10.85, -2.17, 42.45], [-7.21, 3.02, 41.73], [-2.99, -1.51, 41.73], [-5.69, 3.69, 41.0], [-3.14, 5.28, 40.04], [-6.6, 4.19, 38.17], [-4.05, 5.79, 37.2], [-4.64, 1.92, 36.47], [-3.59, 4.19, 36.48], [-3.12, 2.58, 35.75], [-10.08, -2.62, 34.79], [-4.1, 2.99, 32.86], [-11.1, -2.09, 31.97], [-7.23, 3.03, 31.07], [-3.04, -1.52, 31.05], [-5.65, 3.68, 30.36], [-3.0, 5.59, 29.53], [-11.2, 0.68, 53.88], [-8.7, 2.35, 52.88], [-1.85, 0.72, 52.23], [-10.3, -3.8, 52.24], [-9.79, -5.42, 51.59], [-7.29, -3.78, 50.55], [-1.18, 1.86, 48.68], [-8.13, -3.33, 47.71], [-11.89, -0.41, 46.98], [-7.67, -4.94, 46.98], [-10.37, 0.26, 46.26], [-9.94, -2.68, 45.3], [-11.28, 0.76, 43.42], [-8.74, 2.36, 42.45], [-1.93, 0.76, 41.73], [-10.38, -3.77, 41.73], [-9.91, -5.38, 41.0], [-7.37, -3.78, 40.04], [-1.32, 1.92, 38.17], [-8.28, -3.27, 37.2], [-12.04, -0.35, 36.47], [-7.81, -4.88, 36.48], [-10.51, 0.32, 35.75], [-7.97, 1.91, 34.79], [-11.41, 0.78, 32.99], [-8.76, 2.45, 31.85], [-2.06, 0.75, 31.28], [-10.58, -3.72, 31.37], [-10.0, -5.32, 30.76], [-7.66, -3.7, 29.8], [-5.92, -1.59, 53.88], [-3.42, 0.08, 52.88], [-9.25, -1.54, 52.23], [-8.19, 0.73, 52.24], [-7.67, -0.89, 51.59], [-5.18, 0.75, 50.55], [-8.57, -0.41, 48.68], [-6.02, 1.2, 47.71], [-6.61, -2.67, 46.98], [-5.55, -0.41, 46.98], [-5.09, -2.01, 46.26], [-7.82, 1.85, 45.3], [-6.0, -1.51, 43.42], [-3.45, 0.1, 42.45], [-9.32, -1.51, 41.73], [-8.27, 0.76, 41.73], [-7.8, -0.85, 41.0], [-5.26, 0.75, 40.04], [-8.72, -0.34, 38.17], [-6.17, 1.26, 37.2], [-6.75, -2.61, 36.47], [-5.7, -0.34, 36.48], [-5.23, -1.95, 35.75], [-2.69, -0.35, 34.79], [-6.04, -1.55, 32.93], [-3.62, 0.01, 31.82], [-9.5, -1.46, 31.38], [-8.34, 0.78, 31.29], [-7.9, -0.89, 30.76], [-5.45, 0.3, 29.46]], "largest_force_eV_per_A": 0.026}, "notes_on_the_results": {"warnings": ["In r²SCAN's narrower gaps the two crystals' bands overlap, so charge that passes between them may make the offsets too small.", "The joined cell has rearranged, moving an atom of Ag in AgAlTe₂ by 1.5 Å, and another search could end elsewhere.", "Alone, the slab of AgAlTe₂ has rearranged, moving an atom of Ag by 1.3 Å. Its bare levels are that slab's, and the work is measured against it.", "The calculated cell of CsCuO differs in shape from its measured one by over 5%, so the fit and the strains may not be the real crystal's."]}, "run_times": ["structure search with the learned potential PET-MAD and D3 (154 atoms): 199 s on 16 vCPUs (Intel Xeon).", "r²SCAN+rVV10 potentials and edges of a bulk crystal in our DFT code, 2 runs (6 to 8 atoms): 5 s each on 16 vCPUs (AMD EPYC).", "HSE06 band edges of a bulk crystal in our DFT code, 2 runs (6 to 8 atoms): 8 to 17 s each on 16 vCPUs (AMD EPYC).", "r²SCAN+rVV10 relaxation of a slab in our DFT code, 5 runs (64 to 154 atoms): 64 to 1,570 s each on 16 vCPUs (AMD EPYC, Intel Xeon).", "r²SCAN+rVV10 single point of a slab in our DFT code, 5 runs (64 to 154 atoms): 50 to 464 s each on 16 vCPUs (AMD EPYC, Intel Xeon)."]}